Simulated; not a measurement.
{"formula": "Cs3RuO3", "space_group": "Cmcm", "property": "orbital make-up of the electronic states", "method": {"name": "r²SCAN+rVV10, with Löwdin's projections of the states", "program": "our DFT code", "known_error": "In our tests on 61 crystals, our DFT code and VASP agreed within 0.05 eV on a centre and 1 point on a share nine times in ten, but another choice of orbitals often changes a share by 10 to 60% of itself, and typically moves a centre by 0.1 eV, or by 0.3 for an early metal's d and 0.7 for a metal's p."}, "notes": ["Our DFT code projects the states on free atoms' orbitals, made orthogonal by Löwdin's method, and our own script averages over energy, so counts and shares are approximate.", "A shell's centre is the mean energy of the middle 80% of its filled states, over all its element's atoms, and its marks are the means around their 10% and 90% points. Its count includes its share of the bonds, so a formally empty shell has one too.", "What a shell has below the lowest energy that is counted, as in the 2s bands of N, O and F, is left out, so its count can be short.", "Energies are from the valence-band top, and states are counted down to −12 eV, or −17 for Cs 5p. A shell may have gaps between its marks, so its centre is a mean and needn't be a level. Weight in a distant band can pull a mark far out, and the centre too.", "The shares of the highest filled and the lowest empty state are means over any states that are degenerate with them. Those within 0.3 eV can differ, since a flatter band nearby can outweigh that state.", "The rest of the states lies in shells that aren't named, such as most elements' outer s, or in no orbital, as between the atoms. Most metals' empty p shells aren't projected on, so their neighbours' counts and shares take in part of that weight.", "The empty d shell of Cs isn't projected on, so the other atoms' shares take in part of that weight.", "These states are calculated without spin–orbit coupling, which would split Cs 5p.", "The remaining notes are on the crystal's structure and ground state.", "Without a U, the gap in r²SCAN+rVV10 of a compound with moments on an open d shell can be several times too narrow.", "r²SCAN+rVV10 can choose the wrong magnetic order, or give one to a crystal that really has none."], "caution": "The crystal's structure or ground state is in some doubt; see the notes after the results.", "values": {"filled_shells": {"Cs 5p": {"electrons_per_atom": 5.9, "centre_eV": -9.74, "lower_mark_eV": -10.5, "upper_mark_eV": -9.0}, "Ru 4d": {"electrons_per_atom": 6.4, "centre_eV": -3.21, "lower_mark_eV": -6.2, "upper_mark_eV": -0.2}, "O 2p": {"electrons_per_atom": 5.0, "centre_eV": -4.28, "lower_mark_eV": -6.2, "upper_mark_eV": -2.3}}, "shares_within_0.3_eV_of_the_valence_band_top_percent": {"Ru 4d": 62, "O 2p": 33, "the rest": 5}, "shares_within_0.3_eV_of_the_conduction_band_bottom_percent": {"Ru 4d": 58, "O 2p": 30, "the rest": 12}, "shares_of_the_highest_filled_state_percent": {"Ru 4d": 63, "O 2p": 33, "the rest": 3}, "shares_of_the_lowest_empty_state_percent": {"Ru 4d": 60, "O 2p": 28, "the rest": 12}}, "structure": {"cell": {"a": 9.69, "b": 11.914, "c": 6.077}, "sites": [["Cs", "4c", 0, 0.1097, 0.25], ["Cs", "8g", 0.1984, 0.3882, 0.25], ["Ru", "4c", 0, 0.7047, 0.25], ["O", "4c", 0, 0.8617, 0.25], ["O", "8g", 0.1708, 0.6443, 0.25]], "relaxed_in": "r²SCAN+rVV10", "starting_structure": "a calculated one from the Alexandria database"}, "ground_state": {"method": "r²SCAN+rVV10", "program": "our DFT code", "energy_above_hull_meV_per_atom": 0, "magnetic_order": "antiferromagnetic"}, "notes_on_the_results": {"notes": ["The highest energy at which Cs 5p holds most of the states is −9.09 eV, and the next band begins 2.70 eV above that.", "The remaining notes are on the crystal's structure and ground state.", "The crystal's relaxation began in space group P2_1/m with 14 atoms in the primitive cell, and ended within 0.03 Å of the higher symmetry of space group Cmcm.", "An estimate puts this formula's other structure higher. It rests on a stored DFT result in our DFT code's r²SCAN, shifted by a fit to the scale of our DFT code's r²SCAN+rVV10. Only the shift depends on a structure that a learned potential relaxed.", "The ground state leaves out spin–orbit coupling, which is strong on Ru, and can change or remove the moments, and with them the order and any gap."]}, "run_times": {"this_property": ["Our DFT code, r²SCAN+rVV10 single point with density of states (28 atoms, 36 k-points, 288-point k-mesh for the density of states, spin-polarised): 15 min on 16 vCPUs (Intel Xeon)."]}}